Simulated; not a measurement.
{"formula": "Rb2TlAgBr6", "space_group": "P2_1/c", "property": "electric field gradients and quadrupole couplings", "method": {"name": "r²SCAN+rVV10", "program": "dft", "known_error": "In our tests on 74 crystals, 83 quadrupole couplings of various elements lay typically 10% from the measured ones, and within 25% four times in five, though small ones can be far off."}, "notes": ["The gradients are for atoms at rest. Vzz is the tensor's principal value of largest size. A coupling is the size of eQVzz/h, for the isotope's tabulated quadrupole moment Q (Stone, IAEA, INDC(NDS)-0833, 2021). A site's number counts its element's sites in the structure's order.", "Spin–orbit coupling is left out, which can move the gradients at and beside Tl. In our tests it moved some heavy elements' by next to nothing, and Bi's in Bi₂Se₃ by over half.", "We haven't compared a gradient at Tl with measurement, so the known error doesn't cover it.", "The remaining notes are on the crystal's structure and ground state.", "r²SCAN+rVV10 puts Cu's and Ag's filled d levels too high, so such a compound's gap is typically 1 to 2 eV too narrow, and can close."], "caution": "The crystal's structure or ground state is in some doubt; see the notes after the results.", "structure": {"cell": {"a": 7.486, "b": 7.829, "c": 13.253, "beta": 123.95}, "sites": [["Rb", "4e", 0.2745, 0.0691, 0.7501], ["Tl", "2a", 0, 0, 0], ["Ag", "2d", 0.5, 0, 0.5], ["Br", "4e", 0.1854, 0.5042, 0.7483], ["Br", "4e", 0.2291, 0.6972, 0.0292], ["Br", "4e", 0.3355, 0.1983, 0.033]], "relaxed_in": "r²SCAN+rVV10", "starting_structure": "a calculated one from the Alexandria database"}, "values": {"sites": {"Rb": {"Vzz_1e21_V_per_m2": 1.48, "asymmetry": 0.21, "isotope": "87Rb", "quadrupole_coupling_size_MHz": 4.78, "highest_NQR_line_MHz": 2.41}, "Tl": {"Vzz_1e21_V_per_m2": 5.9, "asymmetry": 0.08}, "Ag": {"Vzz_1e21_V_per_m2": -1.93, "asymmetry": 0.6}, "Br1": {"Vzz_1e21_V_per_m2": 34.4, "asymmetry": 0.1, "Vzz_axis": "towards a neighbouring Tl", "isotope": "79Br", "quadrupole_coupling_size_MHz": 257, "highest_NQR_line_MHz": 129}, "Br2": {"Vzz_1e21_V_per_m2": 30.3, "asymmetry": 0.06, "Vzz_axis": "towards a neighbouring Tl", "isotope": "79Br", "quadrupole_coupling_size_MHz": 226, "highest_NQR_line_MHz": 113}, "Br3": {"Vzz_1e21_V_per_m2": 32.6, "asymmetry": 0.06, "Vzz_axis": "towards a neighbouring Tl", "isotope": "79Br", "quadrupole_coupling_size_MHz": 243, "highest_NQR_line_MHz": 122}}}, "ground_state": {"method": "r²SCAN+rVV10", "program": "dft", "energy_above_hull_meV_per_atom": 0, "magnetic_order": "none"}, "notes_on_the_results": {"notes": ["By Löwdin's projections, Br1's p orbital along the axis of Vzz holds 1.62 electrons, and the two across it 1.93 each on average; Br2's p orbital along the axis of Vzz holds 1.65 electrons, and the two across it 1.93 each on average; Br3's p orbital along the axis of Vzz holds 1.63 electrons, and the two across it 1.93 each on average. These counts move charge from anions to cations, so they compare only between sites with like neighbours, and to about 0.03 electron. In our tests such counts followed large changes of a gradient, but not always those of about 10%.", "The remaining notes are on the crystal's structure and ground state.", "Learned potentials relaxed some other structures of this formula and put them higher, and DFT didn't calculate them, so one may still be lower."]}, "run_times": {"this_property": ["r²SCAN+rVV10 single point with electric field gradients (20 atoms, 75 k-points): 20 s on 16 vCPUs (Intel Xeon).", "r²SCAN+rVV10 single point (20 atoms, 75 k-points): 37 s on 16 vCPUs (Intel Xeon).", "Together these used 15 vCPU-minutes."]}}